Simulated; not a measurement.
{"formula": "Cu3VTe3S", "space_group": "R3m", "property": "point defect", "of": {"defect": "N on S's site"}, "method": {"name": "r²SCAN supercell at one k-point, searched from several starting structures in PBEsol, corrected for its size, and set against HSE06's band edges", "program": "VASP 6.6.1, with our DFT code for the band edges and the permittivity, and pydefect 0.10.1 for the correction", "known_error": "Twenty-four acceptors' levels were 0.26 eV from measured ones on average, and mostly too deep; formation energies were 0.5 eV off for Schottky and Frenkel pairs, nearly all in halides, and a like calculation of neutral oxygen vacancies was 0.8 eV off."}, "notes": ["Charges from +3 to −1 were calculated, in a supercell of 48 atoms whose images lie 9.9 Å apart. There, at one mean-value k-point, away from Γ, VASP relaxed 17 defect structures with PBEsol, and then, with r²SCAN, the best at each charge that the defect held. A relaxation stops, often at its first step in the second functional, once it is predicted to gain under 4 meV more in the first or 8 meV in the second, and that gain is counted. One that runs out of steps may have up to 50 meV left. The size correction (after Kumagai and Oba) uses a static permittivity of 9.6 to 10.3 by axis.", "N₂ is taken as no richer than at 1000 K and 1 bar, and all else is at 0 K.", "Only the nearest neighbours are listed, so longer bonds may be left out.", "The remaining notes are on the crystal's structure and ground state.", "r²SCAN puts Cu's and Ag's filled d levels too high, so such a compound's gap is typically 0.6 to 1.1 eV too narrow, and can close."], "caution": "Some of these results are doubtful; see the notes after them.", "values": {"host_band_gap_eV": 1.05, "stable_charges": [0, -1], "transition_levels": [{"charges": "0/-1", "above_valence_band_eV": 0.06, "below_conduction_band_eV": 0.99, "kind": "shallow acceptor"}], "formation_energy_with_fermi_level_at_valence_band_top_eV": {"0": 2.13, "-1": 2.18}, "formation_energy_with_fermi_level_in_mid_gap_eV": 1.66, "growth_for_these_energies": {"favours_the_defect": "most", "chemical_potentials_from_elements_at_0_K_eV": {"N": -1.03, "S": -0.97}, "in_equilibrium_with": ["N₂ gas at 1000 K and 1 bar", "solid Cu₃VTe₄ from the Materials Project", "solid Cu₃VTeS₃ from our own calculations", "solid Cu₇Te₄ from OQMD", "solid V₃S₄ from the Materials Project"]}}, "structure": {"cell": {"a": 8.055, "c": 10.308}, "sites": [["Cu", "9b", 0.1599, 0.8401, 0], ["V", "3a", 0, 0, 0.1677], ["Te", "9b", 0.1727, 0.8273, 0.2496], ["S", "3a", 0, 0, 0.9538]], "relaxed_in": "r²SCAN", "starting_structure": "a calculated one, made by putting other elements into a structure from the Materials Project or the Crystallography Open Database and relaxing it with the learned potential PET-OMat"}, "ground_state": {"method": "r²SCAN", "program": "our DFT code", "energy_above_hull_meV_per_atom": 3, "magnetic_order": "none"}, "notes_on_the_results": {"notes": ["Aligned by the mean electrostatic potential, HSE06's valence-band top lies 0.32 eV below r²SCAN's, and its conduction-band bottom 0.13 eV above r²SCAN's, whose gap is 0.59 eV with the supercell's settings. These values leave out spin–orbit coupling, which narrows the ground state's gap by 0.04 eV. Unless it is said below, a deep level stays put while those edges move, so its depth changes by that edge's shift.", "The level (0/−1) is shallow: no deeper state of its hole was found by a search that began in PBEsol, and a hydrogen-like model with a calculated band mass of 0.41 free-electron masses binds it by roughly 0.055 eV.", "At a charge of −1, it has 1 V at 1.74 Å and 3 Cu at 2.02 Å, where S had 1 V at 2.20 Å and 3 Cu at 2.28 Å, and lies 0.5 Å off the site.", "These energies put the crystal 3 meV per atom above its competing phases of other formulas, which is within the functional's error, so it is taken as level with them, which narrows the chemical potentials' range or fixes them.", "These numbers aren't settled, and are only for information. With the Fermi level at the valence-band top, the formation energy came out at 8.25 eV at a charge of +2.", "With the Fermi level at the valence-band top, the formation energy is 9.27 eV at a charge of +3 and 2.46 eV at +1. By these runs those charges are never stable, and in a larger cell the defect may not keep them."]}, "run_times": {"this_property": ["Our DFT code, HSE06 single point with band energies (8 atoms, 108 k-points, bands at 5 k-points): 1.9 min on 16 vCPUs (Intel Xeon).", "Our DFT code, HSE06 single point (8 atoms, 108 k-points): 52 s on 16 vCPUs (Intel Xeon).", "Our DFT code, r²SCAN single point with band energies (8 atoms, 108 k-points, bands at 4 k-points): 13 s on 4 vCPUs (Intel Xeon).", "Our DFT code, r²SCAN DFPT Γ-point phonons, permittivity and Born charges with their ground state (8 atoms, 112 k-points, 250-point k-mesh for the density and further k-points of its own for the field's response): 66 s on 16 vCPUs (AMD EPYC).", "pydefect, finite-size charge corrections, 21 runs: 2 to 4 s each on 4 vCPUs, summing to 66 s.", "Its runs, timed or not, include those on the perfect crystal, and any on an element, but not those behind its hull of competing phases."]}}